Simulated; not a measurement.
{"formula": "Sr2CeSnO6", "space_group": "P2_1/c", "property": "Mössbauer parameters", "of": {"nucleus": "119Sn"}, "method": {"name": "r²SCAN", "program": "dft", "known_error": "In our tests its isomer shifts missed 27 measured ones by 0.12 mm/s on average, and its splittings were typically a quarter off, and too large for tin(II)."}, "notes": ["The parameters are for atoms at rest. Velocities are for the γ ray of 23.87 keV. The splitting has the sign of eQVzz, for the excited level's tabulated quadrupole moment Q of −132 mb (Stone, IAEA, INDC(NDS)-0833, 2021).", "The isomer shift is against CaSnO₃ or SnO₂, from the density at the nucleus by a straight line that is fitted to the measured shifts of 27 sites. How well it ranks similar crystals hasn't been tested.", "Spin–orbit coupling is left out, which can move the gradients at and beside Ce and Sn. In our tests it moved some heavy elements' by next to nothing, and Bi's in Bi₂Se₃ by over half.", "The remaining notes are on the crystal's structure and ground state.", "The gap in r²SCAN is typically 20 to 30% too narrow, by our tests."], "caution": "The crystal's structure or ground state is in some doubt; see the notes after the results.", "structure": {"cell": {"a": 5.875, "b": 5.969, "c": 10.192, "beta": 124.92}, "sites": [["Sr", "4e", 0.2609, 0.0404, 0.7507], ["Ce", "2a", 0, 0, 0], ["Sn", "2d", 0.5, 0, 0.5], ["O", "4e", 0.1737, 0.0275, 0.2601], ["O", "4e", 0.2634, 0.7005, 0.0451], ["O", "4e", 0.3493, 0.2177, 0.0467]], "relaxed_in": "r²SCAN", "starting_structure": "a calculated one from the Alexandria database"}, "values": {"sites": {"Sn": {"isomer_shift_mm_per_s": 0.16, "quadrupole_splitting_mm_per_s": -0.11, "Vzz_1e21_V_per_m2": 1.19, "asymmetry": 0.7, "Vzz_axis": "at 54° to its shortest bond (to O)"}}}, "ground_state": {"method": "r²SCAN", "program": "dft", "energy_above_hull_meV_per_atom": 6, "magnetic_order": "none"}, "notes_on_the_results": {"notes": ["By Löwdin's projections, Sn's valence shell holds 0.78 s and 1.50 p electrons, of which the p orbital along the axis of Vzz holds 0.49 electrons, and the two across it 0.50 each on average. These counts move charge from anions to cations, so they compare only between sites with like neighbours, and to about 0.03 electron. In our tests an imbalance of under 0.2 electron followed the gradient poorly. In a few test crystals an s electron was worth about +3.6 mm/s of shift, and a p electron −0.4.", "The remaining notes are on the crystal's structure and ground state.", "Learned potentials relaxed some other structures of this formula and put them higher, and DFT didn't calculate them, so one may still be lower."]}, "run_times": {"this_property": ["r²SCAN single point with electric field gradients (20 atoms, 140 k-points): 12 s on 16 vCPUs (Intel Xeon).", "r²SCAN single point (20 atoms, 140 k-points): 19 s on 16 vCPUs (Intel Xeon).", "Together these used 8.3 vCPU-minutes."]}}